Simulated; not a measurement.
{"formula": "La3Bi5O12", "space_group": "I-43m", "property": "spin–orbit splittings at the band edges", "method": {"name": "r²SCAN with spin–orbit coupling", "program": "dft", "known_error": "In our tests on 11 semiconductors with no atom heavier than tellurium, r²SCAN's split-off energies were typically 5% under the measured ones (in Carrier and Wei, arXiv:cond-mat/0403409), while its gaps are usually too narrow, and its spin splittings have had only one test against measurement (Sakano et al., arXiv:1205.3005)."}, "notes": ["The bands, and so the gap, were made self-consistent with spin–orbit coupling, with no atom moved.", "Coordinates of k are in the reciprocal axes of the conventional cell.", "The remaining notes are on the crystal's structure and ground state.", "With spin–orbit coupling a gap in r²SCAN is usually too narrow, so it needn't be nearer the real one than the gap without."], "caution": "The crystal's structure or ground state is in some doubt; see the notes after the results.", "structure": {"cell": {"a": 11.355}, "sites": [["La", "12d", 0.25, 0.5, 0], ["Bi", "8c", 0.2446, 0.2446, 0.2446], ["Bi", "12e", 0.2786, 0, 0], ["O", "24g", 0.1032, 0.1032, 0.3884], ["O", "24g", 0.1359, 0.1359, 0.6621]], "relaxed_in": "r²SCAN", "starting_structure": "a guess, made by putting other elements into another crystal's structure, and relaxing or resizing it with learned potentials"}, "values": {"r²SCAN_gap_without_the_coupling_eV": 3.29, "r²SCAN_gap_with_the_coupling_eV": 3.18, "valence_top_at": "near k = (0.25, 0.25, 0)", "conduction_bottom_at": "near k = (0.25, 0.25, 0)", "valence_spin_splitting_meV": 14, "conduction_spin_splitting_meV": 20, "conduction_spin_splitting_coefficient_α_eV_Å": "under 0.05"}, "ground_state": {"method": "r²SCAN", "program": "dft", "energy_above_hull_meV_per_atom": 0, "magnetic_order": "none"}, "notes_on_the_results": {"notes": ["Without the coupling, neither edge is a threefold level that lies clear of the other bands, so no split-off energy is given.", "Spins at the valence edge: the band's two branches lie 14 meV apart. The edge lies 0.196 Å⁻¹ from Γ, where time reversal makes them meet, and 14 meV higher than the band there. That is more than the splitting, so the edge has been moved by something else, and no linear coefficient describes it.", "Spins at the conduction edge: the band's two branches lie 20 meV apart. The edge lies 0.196 Å⁻¹ from Γ, where time reversal makes them meet, and 15 meV lower than the band there. Near Γ they have no splitting that is linear in k, or one with a coefficient under 0.05 eV Å.", "The remaining notes are on the crystal's structure and ground state.", "The ground state's band edges weren't searched for again with spin–orbit coupling, so its gap with that may be too wide.", "Without spin–orbit coupling, a wide gap in r²SCAN of an oxide of Bi is typically within about 10% of the measured edge of absorption."]}, "run_times": {"this_property": ["r²SCAN+SOC single point with band energies (40 atoms, 3×3×3 k-mesh, with a search for the band edges over many further k-points): 2.7 min on 16 vCPUs (AMD EPYC)."]}}